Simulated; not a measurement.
{"formula": "Li3Mg2WO6", "space_group": "C2/m", "property": "refractive index and optical absorption", "method": {"name": "r²SCAN+U by independent particles, moved to HSE06's gap, without excitons, local fields, phonons or spin–orbit coupling", "program": "dft", "known_error": "We have no test on magnets, and in our tests on 54 other crystals with direct gaps over 1.2 eV, it missed the refractive index measured below the gap by 3% on average."}, "notes": ["In a magnet one shift for all transitions is crude, and those within an ion's own shell, which colour many such crystals, are missing. If p, d or f levels of W form a band edge, spin–orbit coupling mixes them, which can brighten a weak or forbidden transition, though not one that parity forbids, and can shrink the spread between polarisations.", "Spin–orbit coupling, which is left out, may change the gap and this spectrum.", "The onsets share the error of HSE06's gap. In our one test on a magnet of a 4d or 5d metal HSE06's gap was about 2 eV wider than the measured one, and in 44 magnetic insulators of 3d metals it missed by 0.7 eV on average.", "The remaining notes are on the crystal's structure and ground state.", "The gap in r²SCAN+U may be too narrow, but a U on Mo or W can also open a gap in a crystal that is really a metal.", "The magnetic orders were compared without spin–orbit coupling, which is strong on W, and can change which is lowest.", "r²SCAN+U can choose the wrong magnetic order, or give one to a crystal that really has none.", "A U can give moments to a compound with one d electron that really has none, as it does the metal SrVO₃, and VO₂, whose ions really pair."], "caution": "Some of these results are doubtful; see the notes after them.", "values": {"refractive_index_at_long_wavelengths": 1.97, "electronic_permittivity": 3.88, "refractive_index_at_589_nm": 1.98, "refractive_index_at_589_nm_by_polarisation": {"along b": 1.77, "nearly perpendicular to the ab plane": 1.97, "at 9° from a": 2.21}, "birefringence_at_long_wavelengths": 0.114, "birefringence_at_589_nm": 0.431, "abbe_number": null, "onset_of_direct_absorption_at_1_per_μm_eV": 1.87, "onset_above_band_gap_eV": 0.05, "onset_of_direct_absorption_at_10_per_μm_eV": 4.53, "direct_absorption_at_589_nm_per_μm": 3.9, "efficiency_of_an_ideal_solar_cell_0.5_μm_thick_by_direct_absorption_percent": 12.1}, "structure": {"cell": {"a": 5.134, "b": 9.052, "c": 5.092, "beta": 108.87}, "sites": [["Li", "2a", 0, 0, 0], ["Li", "4g", 0, 0.3185, 0], ["Mg", "4h", 0, 0.1702, 0.5], ["W", "2d", 0, 0.5, 0.5], ["O", "4i", 0.2586, 0, 0.7194], ["O", "8j", 0.2372, 0.338, 0.7338]], "relaxed_in": "r²SCAN+U (U = 3 eV on W)", "starting_structure": "a calculated one from the Alexandria database"}, "ground_state": {"method": "r²SCAN+U", "program": "dft", "energy_above_hull_meV_per_atom": 48, "magnetic_order": "antiferromagnetic"}, "notes_on_the_results": {"notes": ["Every transition is moved down by 0.06 eV, which makes the least direct gap 1.86 eV, as in HSE06. The band gap in HSE06 is 1.82 eV, and without phonons nothing is absorbed between the two.", "The transition across r²SCAN+U's least direct gap is forbidden or nearly so: its Kane energy 2|p|²/m is under 0.01 eV. No transition at that point up to 3.0 eV higher has a mean Kane energy of 1 eV.", "Some polarisation reaches 1 per μm at 1.86 eV, but from 3.32 to 4.24 eV none does, and only at 4.34 eV do they all. The first polarisation lies along b and the last at 35° from a, 90° apart. In between, the strongest absorption falls back to 0.00 per μm, at 3.52 eV.", "Up to 9 eV, the mean ε₂, smoothed by 0.1 eV, has peaks of 0.57 at 2.1 eV, 0.22 at 3.2 eV and 4.3 at 5.8 eV.", "Light of 589 nm lies above the direct gap, so the index there is the real part of a complex one, which we haven't tested and which can change fast with the wavelength. The mean index doesn't rise from 656 nm to 486, where it is 2.14 and 2.01, so it has no Abbe number.", "Sunlight (AM1.5G) offers 19.2 mA/cm² above the band gap of 1.82 eV, of which a film 500 nm thick on a mirror, with no reflection at its front, absorbs 8.8. With only the radiative loss of a perfect absorber with that gap, a film's efficiency would be 12.1%.", "A weaker band lies below the main absorption, and the onset at 1 per μm may be either's.", "HSE06 can hold up moments and open a false gap in a compound of a 4d or 5d metal that is really a metal, as many ruthenates and molybdates are.", "The remaining notes are on the crystal's structure and ground state.", "The lowest calculated mixture of competing phases rests on the fitted energy of W, with which that metal's compounds are usually off by 0.1 eV for each of its atoms, and seldom by over 0.3. Alloys and other metal-rich compounds of W are left out in r²SCAN+U, and one of them might lower the mixture."]}, "run_times": {"this_property": ["HSE06 single point with band energies, 2 runs (24 atoms, 32 k-points, bands at 2 k-points, spin-polarised): 44 to 53 s each on 16 vCPUs (Intel Xeon).", "PBEsol+U single point, 2 runs (24 atoms, 12 k-points, spin-polarised): 8 to 10 s each on 4 vCPUs (Intel Xeon).", "PBEsol+U search for the lowest filling of the orbitals (24 atoms, 12 k-points, spin-polarised, light settings): 38 s on 4 vCPUs (Intel Xeon).", "r²SCAN+U single point with independent-particle optics (24 atoms, 192 k-points, 146 bands, k·p interpolation between the k-points, spin-polarised): 64 s on 16 vCPUs (Intel Xeon).", "r²SCAN+U single point with independent-particle optics (24 atoms, 192 k-points, 1 k-point for the optics, 42 empty bands, spin-polarised): 27 s on 16 vCPUs (Intel Xeon).", "Together these used 54 vCPU-minutes."]}}